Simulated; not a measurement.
{"material": "Sn(100) on ZrN(110) (rock salt structure)", "family": "metal films on conducting carbides and nitrides", "design": {"metal": "Sn(100)", "substrate": "ZrN(110)"}, "interface": "Sn(100) on ZrN(110) (rock salt structure)", "metal_structure": "β-tin", "model": "A clean film on a clean face, at 0 K. It is strained to a common cell with at least six of its atoms to a layer, and never to a smaller one or a multiple of that, even where the two lattices match, so it usually meets the face at many different sites. The work of adhesion is the work to part them, or twice the metal's surface energy if that is less. The contact angle follows from it by the Young–Dupré equation.", "method": "r²SCAN+rVV10 with PAW at 450 eV, in the DFT code. The learned potential PET-MAD searched for the face's reconstruction and the film's placing, and DFT relaxed the lowest that it found, with the ceramic's lower half held and the film's outer layers rigid. There is no dipole correction. Each material's crystal and surface energy, and an insulator's band edges, were calculated once beforehand, and aren't among this design's timed runs.", "check_against_measurements": {"summary": "The work of adhesion was compared with published wetting, mostly read at second hand (Samsonov 1980, Xiao 1996, Nicholas 1998, Frage 2002, and others). Nearly all is of liquid drops, whose works were divided by 0.78, the median ratio of the liquids' measured tensions to the calculated surface energies. Only six pairs on these crystals were scored, too few for a verdict. Changes between Ag, Cu, Co and Ni on TiN were 0.89 J/m² off, against 1.68 for predicting none. The one change of substrate was 2.7 J/m² off, against a single doubtful angle for Co on ZrN, so the least change is supported only for a change of metal. On TiN and TiC, Ag, Cu, Co and Sn came out 0.5 to 1.2 J/m² too high. Pairs that reacted in the laboratory or were disputed were left out, though some are allowed here, such as Co on TiC. The angle was not scored, and the height is unchecked. Those six are all on the rock salt structure. Two that were found later, Cu on Mo₂C and Ag on Ti₂SnC, were missed by 0.1 and 0.2 J/m². The second was calculated to wet fully, so its value is just twice silver's surface energy. The other structures are unchecked, as are films of Sb, Bi and compounds.", "properties": {"work of adhesion": {"bar": "missed, with an error in a change of 1.30 J/m² where at most 0.45 was allowed, on 4 independent changes where 8 were needed", "least_change_taken_as_resolved": "1.5 J/m²"}}}, "work_of_adhesion_J_per_m2": 1.19, "work_to_part_J_per_m2": 2.06, "work_to_part_before_sides_relax_J_per_m2": 2.33, "work_to_part_by_PET_MAD_J_per_m2": 1.7, "given_back_as_sides_relax_J_per_m2": {"film": 0.12, "ceramic": 0.16}, "contact_angle_degrees": 0, "metal_surface_energy_J_per_m2": 0.59, "ceramic_surface_energy_mean_of_both_faces_J_per_m2": 3.06, "first_layer_above_highest_ceramic_atom_angstrom": 2.42, "first_layer_to_nearest_ceramic_atom": {"Sn–Zr": {"least_angstrom": 2.88, "mean_angstrom": 3.06, "film_atoms": 10, "film_atoms_near_the_least": 8, "near_means_within_angstrom": 0.35}, "Sn–N": {"least_angstrom": 2.55, "mean_angstrom": 3.15, "film_atoms": 10, "film_atoms_near_the_least": 2, "near_means_within_angstrom": 0.35}}, "in_the_top_angstrom_of_a_cell_of_the_bare_face": "1 N and 1 Zr", "area_angstrom2": 88.9, "film_principal_strains": [0.0051, -0.0445], "angle_as_laid_between_film_shortest_in_plane_bond_and_face_shortest_repeat_degrees": 38.9, "k_mesh": [5, 2, 1], "structure_relaxed_by_PET_MAD": {"cell_angstrom": [[3.237, 4.577, 0.0], [-12.946, 9.154, 0.0], [0.0, 0.0, 30.634]], "elements": ["Zr", "Zr", "Zr", "Zr", "Zr", "Zr", "N", "N", "N", "N", "N", "N", "Zr", "Zr", "Zr", "Zr", "Zr", "Zr", "N", "N", "N", "N", "N", "N", "Zr", "Zr", "Zr", "Zr", "Zr", "Zr", "N", "N", "N", "N", "N", "N", "Zr", "Zr", "Zr", "Zr", "Zr", "Zr", "N", "N", "N", "N", "N", "N", "Zr", "Zr", "Zr", "Zr", "Zr", "Zr", "N", "N", "N", "N", "N", "N", "Zr", "Zr", "Zr", "Zr", "Zr", "Zr", "N", "N", "N", "N", "N", "N", "Sn", "Sn", "Sn", "Sn", "Sn", "Sn", "Sn", "Sn", "Sn", "Sn", "Sn", "Sn", "Sn", "Sn", "Sn", "Sn", "Sn", "Sn", "Sn", "Sn", "Sn", "Sn", "Sn", "Sn", "Sn", "Sn", "Sn", "Sn", "Sn", "Sn", "Sn", "Sn", "Sn", "Sn", "Sn", "Sn", "Sn", "Sn", "Sn", "Sn"], "positions_angstrom": [[-8.09, 11.445, 5.529], [-4.854, 6.868, 5.529], [-8.09, 6.868, 5.529], [-1.617, 6.868, 5.529], [1.619, 2.29, 5.529], [-1.617, 2.29, 5.529], [-8.091, 9.155, 5.5], [-4.854, 4.578, 5.5], [-4.854, 9.155, 5.5], [-1.617, 4.578, 5.5], [-11.327, 9.155, 5.5], [1.619, 4.578, 5.5], [-9.708, 9.156, 6.931], [-6.472, 4.578, 6.931], [-6.472, 9.156, 6.931], [-3.235, 4.578, 6.931], [0.001, 0.001, 6.931], [0.001, 4.578, 6.931], [-9.709, 11.444, 6.994], [-6.472, 6.867, 6.994], [-9.709, 6.867, 6.994], [-3.236, 6.867, 6.994], [0.001, 2.29, 6.994], [-3.236, 2.29, 6.994], [-8.091, 11.443, 8.634], [-4.855, 6.866, 8.634], [-8.091, 6.866, 8.634], [-1.618, 6.866, 8.634], [1.618, 2.289, 8.634], [-1.618, 2.289, 8.634], [-8.091, 9.154, 8.634], [-4.855, 4.577, 8.634], [-4.855, 9.154, 8.634], [-1.618, 4.577, 8.634], [-11.328, 9.154, 8.634], [1.618, 4.577, 8.634], [-9.713, 9.169, 10.278], [-6.481, 4.566, 10.273], [-6.478, 9.156, 10.267], [-3.236, 4.557, 10.281], [-0.005, 0.025, 10.298], [0.002, 4.578, 10.314], [-9.732, 11.457, 10.26], [-6.507, 6.86, 10.242], [-9.68, 6.87, 10.245], [-3.225, 6.853, 10.246], [0.015, 2.301, 10.302], [-3.245, 2.281, 10.287], [-8.079, 11.457, 11.835], [-4.882, 6.852, 11.832], [-8.097, 6.862, 11.964], [-1.677, 6.836, 11.978], [-11.295, 11.481, 12.012], [-1.61, 2.297, 11.988], [-8.076, 9.15, 11.914], [-4.898, 4.545, 11.924], [-4.871, 9.149, 11.912], [-1.629, 4.57, 12.008], [-11.287, 9.182, 11.935], [1.634, 4.596, 12.02], [-9.646, 9.164, 13.535], [-6.538, 4.557, 13.54], [-6.473, 9.145, 13.527], [-3.342, 4.498, 13.507], [0.1, 0.037, 13.533], [-0.004, 4.661, 13.621], [-9.615, 11.457, 13.361], [-6.447, 6.848, 13.342], [-9.735, 6.871, 13.347], [-3.335, 6.84, 13.341], [0.007, 2.299, 13.472], [-3.262, 2.292, 13.371], [3.012, 7.084, 15.789], [0.901, 9.517, 16.219], [-1.672, 11.368, 15.155], [-4.686, 12.918, 16.086], [-7.507, 14.509, 16.226], [0.242, 6.371, 16.365], [-2.13, 8.251, 16.178], [-4.975, 9.914, 16.09], [-7.997, 11.47, 15.156], [-10.656, 13.172, 16.225], [2.561, 4.398, 19.167], [0.056, 6.335, 19.294], [-2.488, 8.196, 19.138], [-5.138, 9.913, 19.075], [-7.773, 11.686, 19.243], [3.189, 7.411, 19.249], [0.704, 9.336, 19.18], [-1.92, 11.179, 19.244], [-4.57, 12.948, 19.073], [-7.221, 14.675, 19.166], [2.77, 7.767, 22.2], [0.181, 9.598, 22.2], [-2.408, 11.428, 22.2], [-4.998, 13.259, 22.2], [-7.587, 15.09, 22.2], [0.504, 5.936, 22.2], [-2.085, 7.767, 22.2], [-4.674, 9.598, 22.2], [-7.263, 11.428, 22.2], [-9.852, 13.259, 22.2], [2.446, 4.563, 25.134], [-0.143, 6.394, 25.134], [-2.732, 8.224, 25.134], [-5.321, 10.055, 25.134], [-7.91, 11.886, 25.134], [3.417, 7.309, 25.134], [0.828, 9.14, 25.134], [-1.761, 10.971, 25.134], [-4.35, 12.802, 25.134], [-6.94, 14.633, 25.134]]}, "structure_relaxed_by_DFT": {"cell_angstrom": [[3.237, 4.577, 0.0], [-12.946, 9.154, 0.0], [0.0, 0.0, 30.634]], "elements": ["Zr", "Zr", "Zr", "Zr", "Zr", "Zr", "N", "N", "N", "N", "N", "N", "Zr", "Zr", "Zr", "Zr", "Zr", "Zr", "N", "N", "N", "N", "N", "N", "Zr", "Zr", "Zr", "Zr", "Zr", "Zr", "N", "N", "N", "N", "N", "N", "Zr", "Zr", "Zr", "Zr", "Zr", "Zr", "N", "N", "N", "N", "N", "N", "Zr", "Zr", "Zr", "Zr", "Zr", "Zr", "N", "N", "N", "N", "N", "N", "Zr", "Zr", "Zr", "Zr", "Zr", "Zr", "N", "N", "N", "N", "N", "N", "Sn", "Sn", "Sn", "Sn", "Sn", "Sn", "Sn", "Sn", "Sn", "Sn", "Sn", "Sn", "Sn", "Sn", "Sn", "Sn", "Sn", "Sn", "Sn", "Sn", "Sn", "Sn", "Sn", "Sn", "Sn", "Sn", "Sn", "Sn", "Sn", "Sn", "Sn", "Sn", "Sn", "Sn", "Sn", "Sn", "Sn", "Sn", "Sn", "Sn"], "positions_angstrom": [[-8.09, 11.445, 5.529], [-4.854, 6.868, 5.529], [-8.09, 6.868, 5.529], [-1.617, 6.868, 5.529], [1.619, 2.29, 5.529], [-1.617, 2.29, 5.529], [-8.091, 9.155, 5.5], [-4.854, 4.578, 5.5], [-4.854, 9.155, 5.5], [-1.617, 4.578, 5.5], [-11.327, 9.155, 5.5], [1.619, 4.578, 5.5], [-9.708, 9.156, 6.931], [-6.472, 4.578, 6.931], [-6.472, 9.156, 6.931], [-3.235, 4.578, 6.931], [0.001, 0.001, 6.931], [0.001, 4.578, 6.931], [-9.709, 11.444, 6.994], [-6.472, 6.867, 6.994], [-9.709, 6.867, 6.994], [-3.236, 6.867, 6.994], [0.001, 2.29, 6.994], [-3.236, 2.29, 6.994], [-8.091, 11.443, 8.634], [-4.855, 6.866, 8.634], [-8.091, 6.866, 8.634], [-1.618, 6.866, 8.634], [1.618, 2.289, 8.634], [-1.618, 2.289, 8.634], [-8.091, 9.154, 8.634], [-4.855, 4.577, 8.634], [-4.855, 9.154, 8.634], [-1.618, 4.577, 8.634], [-11.328, 9.154, 8.634], [1.618, 4.577, 8.634], [-9.71, 9.157, 10.274], [-6.473, 4.573, 10.273], [-6.474, 9.154, 10.275], [-3.235, 4.566, 10.276], [-0.0, 0.009, 10.277], [0.001, 4.576, 10.299], [-9.713, 11.447, 10.242], [-6.486, 6.862, 10.25], [-9.696, 6.867, 10.251], [-3.232, 6.86, 10.242], [0.002, 2.294, 10.256], [-3.238, 2.281, 10.257], [-8.092, 11.443, 11.905], [-4.855, 6.864, 11.9], [-8.09, 6.863, 11.951], [-1.631, 6.834, 11.945], [-11.315, 11.471, 11.945], [-1.616, 2.288, 11.958], [-8.081, 9.161, 11.897], [-4.885, 4.567, 11.894], [-4.862, 9.145, 11.896], [-1.623, 4.566, 11.951], [-11.298, 9.161, 11.897], [1.622, 4.586, 11.952], [-9.676, 9.176, 13.501], [-6.5, 4.545, 13.503], [-6.471, 9.152, 13.514], [-3.3, 4.54, 13.47], [0.061, 0.037, 13.464], [-0.003, 4.574, 13.594], [-9.676, 11.458, 13.281], [-6.451, 6.873, 13.313], [-9.729, 6.856, 13.317], [-3.27, 6.848, 13.277], [0.006, 2.264, 13.321], [-3.243, 2.309, 13.324], [2.96, 7.448, 16.158], [0.77, 9.675, 16.169], [-2.101, 11.331, 15.606], [-4.808, 13.001, 16.035], [-7.598, 14.745, 16.066], [0.332, 6.26, 16.148], [-2.076, 8.104, 16.065], [-4.864, 9.85, 16.037], [-7.556, 11.518, 15.643], [-10.414, 13.167, 16.178], [2.554, 4.423, 19.02], [0.058, 6.286, 19.046], [-2.495, 8.193, 18.962], [-5.145, 9.922, 18.928], [-7.773, 11.672, 18.869], [3.235, 7.402, 19.044], [0.733, 9.266, 19.016], [-1.887, 11.162, 18.842], [-4.516, 12.911, 18.925], [-7.168, 14.642, 18.958], [2.778, 7.755, 21.952], [0.188, 9.586, 21.952], [-2.401, 11.417, 21.952], [-4.99, 13.248, 21.952], [-7.579, 15.078, 21.952], [0.512, 5.924, 21.952], [-2.077, 7.755, 21.952], [-4.666, 9.586, 21.952], [-7.256, 11.417, 21.952], [-9.845, 13.248, 21.952], [2.454, 4.551, 24.885], [-0.135, 6.382, 24.885], [-2.724, 8.213, 24.885], [-5.314, 10.044, 24.885], [-7.903, 11.874, 24.885], [3.425, 7.297, 24.885], [0.836, 9.128, 24.885], [-1.754, 10.959, 24.885], [-4.343, 12.79, 24.885], [-6.932, 14.621, 24.885]]}, "work_of_adhesion_is_capped": "The calculated work to part is larger than the metal's own work of cohesion, so the work of adhesion is the latter. The work to part is the interface's, and a margin of under about 0.1 J/m² doesn't settle which would break first.", "run_times": ["search of a film's placings with PET-MAD (112 atoms): 67 s on 16 vCPUs (AMD EPYC).", "r²SCAN+rVV10 relaxation of a slab, 5 runs (40 to 112 atoms): 54 to 1,898 s each on 16 vCPUs (AMD EPYC, Intel Xeon)."]}